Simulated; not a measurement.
{"material": "amorphous Si₉₁B₉ oxynitride with 90% N", "nominal_atomic_percent": {"B": 3.83, "N": 51.67, "O": 5.74, "Si": 38.75}, "how_its_cells_were_made": "The learned potential PET-MAD-S 1.6 cooled 6 melts of about 101 atoms (starting temperature 3900 to 4300 K) at 110 to 120 K/ps, with its pressure corrected to DFT's, to 45% of their starting temperature, and then to 300 K in a few ps. VASP, in r²SCAN+rVV10 without spin, then relaxed each glass's atoms and volume at 0 K. Springs kept the hot anions from pairing. So fast a quench leaves more disorder than a real glass has, and the composition may really crystallise or unmix.", "cell": "Number 1 of 6. One cell's values scatter about the glass's.", "atoms_in_the_cell": {"B": 4, "N": 52, "O": 6, "Si": 39}, "structure": {"method": "A learned potential's quench, last relaxed in r²SCAN+rVV10 by our DFT code.", "cubic_cell_side_angstrom": 10.417, "positions_angstrom": {"B": [[7.75, 9.62, 4.72], [7.39, 4.94, 0.8], [5.77, 2.69, 4.76], [6.88, 1.66, 1.8]], "N": [[2.61, 3.66, 7.92], [7.94, 6.57, 8.93], [9.73, 9.2, 9.76], [4.92, 5.32, 8.46], [4.87, 8.01, 5.07], [6.72, 2.35, 0.55], [2.58, 8.26, 3.44], [1.79, 6.08, 6.91], [7.11, 4.63, 7.01], [0.92, 3.72, 5.61], [7.43, 4.61, 2.15], [5.03, 9.83, 7.35], [6.56, 7.07, 6.84], [1.09, 6.04, 4.16], [7.78, 7.95, 0.95], [1.24, 0.79, 0.67], [3.29, 4.32, 5.2], [3.11, 1.43, 6.52], [3.74, 6.48, 0.56], [9.07, 1.34, 10.06], [5.93, 2.01, 6.03], [8.11, 1.86, 2.58], [8.37, 4.33, 10.27], [6.21, 5.76, 0.51], [2.08, 3.28, 2.86], [4.31, 0.68, 9.93], [7.41, 2.26, 8.42], [9.71, 7.36, 3.14], [9.04, 5.58, 5.55], [9.07, 0.12, 7.48], [5.33, 8.24, 9.64], [0.31, 1.64, 3.28], [4.27, 10.41, 4.63], [4.55, 2.46, 4.01], [4.25, 3.52, 0.11], [5.62, 1.04, 2.01], [9.46, 9.93, 1.98], [5.16, 7.81, 2.23], [8.84, 0.14, 4.67], [9.68, 4.18, 3.42], [6.77, 3.62, 4.27], [10.14, 4.53, 8.0], [4.6, 4.81, 2.64], [2.24, 7.65, 8.99], [1.6, 7.07, 1.52], [7.36, 8.83, 3.58], [10.11, 6.56, 10.04], [3.19, 8.94, 0.66], [3.12, 0.86, 2.18], [8.82, 2.63, 6.13], [6.65, 6.26, 4.23], [2.41, 8.99, 6.23]], "O": [[7.05, 9.52, 5.87], [6.94, 10.17, 9.27], [0.14, 8.18, 7.35], [1.29, 10.37, 8.2], [1.78, 5.16, 9.71], [0.64, 0.89, 5.91]], "Si": [[10.27, 9.54, 8.19], [5.95, 7.78, 3.73], [3.58, 3.77, 3.57], [2.92, 0.14, 0.61], [4.7, 0.74, 6.18], [1.09, 7.36, 3.06], [1.42, 4.88, 8.15], [8.57, 8.48, 2.39], [0.63, 3.25, 3.81], [6.46, 5.92, 8.12], [8.12, 0.72, 8.73], [1.74, 7.75, 7.33], [8.14, 3.45, 3.16], [4.44, 0.96, 3.23], [1.9, 0.2, 6.7], [8.02, 2.72, 9.98], [6.09, 7.49, 0.74], [1.64, 1.66, 2.18], [2.65, 3.07, 6.31], [3.93, 4.14, 8.94], [7.21, 2.91, 6.88], [10.02, 0.14, 0.43], [5.36, 9.9, 9.07], [5.08, 1.92, 0.47], [3.44, 8.88, 4.79], [8.81, 7.69, 9.98], [5.85, 8.53, 6.4], [9.28, 0.75, 3.14], [9.67, 4.12, 6.38], [1.89, 5.31, 5.41], [7.33, 5.89, 5.79], [4.66, 5.1, 0.91], [9.43, 0.98, 6.05], [3.68, 7.79, 9.88], [9.77, 5.85, 4.02], [6.19, 4.93, 3.29], [1.36, 6.66, 10.32], [3.32, 7.73, 1.88], [9.18, 5.39, 9.2]]}}, "density": {"method": "The volume that VASP's r²SCAN+rVV10 gave after the learned potential's quench.", "known_error": "It was 4% from the measured density (root mean square) in 45 oxide glasses and dense films.", "g_per_cm3": 2.88}, "thermal_conductivity": {"method": "Calculated by the harmonic theory of Allen and Feldman, in r²SCAN+rVV10 without spin, by our plane-wave PAW DFT code. That relaxed the cell's atoms again at its volume, to 0.003 eV/Å, and found its force constants by perturbation theory, at 500 eV and Γ. They were interpolated to 4×4×4 wavevectors, with the long-ranged forces of the Born charges. A mode's diffusivity sums its couplings to the others by the heat flux, and we gave that sum's delta function a Gaussian's standard deviation of 1.9 meV, which is four spacings of the lower half of the modes. The modes have Bose–Einstein statistics, and the structure is frozen at every temperature. Anharmonicity, the long free paths of sound waves, any electrons' heat and a film's interfaces are left out.", "known_error": "It usually reads low, and it failed its check on films. For about 55 bulk oxide glasses at room temperature, it gave a median 0.8 of the measured value, and 0.65 to 1.1 for eight in ten. About a quarter of those were measured as diffusivities, which we multiplied by our own heat capacities. For 19 oxide and nitride films the median was 0.8 too, but that range was 0.5 to 1.6, and it predicted the changes between one laboratory's films no better than assuming none. In–Zn and In–Ga–Zn oxides read 0.45 to 0.75, and no oxide of Hf or Zr could be checked. Other temperatures are nearly unchecked, and the cold values can be much lower still, as Si₃N₄'s was at 100 K.", "cautions": ["Some of these results are doubtful; see the notes after them."], "at_300_k_w_per_m_k": 1.36, "along_x_y_and_z_at_300_k_w_per_m_k": [1.43, 1.27, 1.38], "by_temperature_w_per_m_k": {"100 K": 0.472, "150 K": 0.782, "200 K": 1.03, "250 K": 1.22, "300 K": 1.36, "400 K": 1.55, "500 K": 1.66, "600 K": 1.74}, "notes_on_the_results": {"cautions": ["In this cell, halving or doubling the Gaussian changes the value at 100 K by 17%."]}}, "dielectric_response": {"method": "Perturbation theory in r²SCAN+rVV10 by our DFT code, on a shifted 2×2×2 mesh, with the ions' part from the harmonic modes at Γ. One soft mode can dominate that part in a cell.", "known_error": "These weren't themselves checked against measurements. In 356 oxide cells both constants were a median 2% above those of a method in VASP, whose static constant erred by about 25% against measured oxides. That one was 1.6 to 1.8 times too high for five of nine films with much La or Zr, and only 0.4 to 0.6 of the four highest measured constants, those of Nb₂O₅, SrTa₂O₆, LaLuO₃ and a bismuth borate.", "electronic_dielectric_constant": 3.86, "static_dielectric_constant": 7.72, "mean_born_charges_e": {"B": 2.03, "N": -2.39, "O": -1.96, "Si": 3.28}}, "run_times": ["r²SCAN+rVV10 relaxation, perturbation theory with a field and Allen–Feldman sums in our DFT code (101 atoms): 327 s on 16 vCPUs (AMD EPYC)."]}